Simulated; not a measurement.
{"formula": "Fe3CoPt12", "space_group": "P4/mmm", "property": "altermagnetism and spin splitting", "method": {"name": "r²SCAN", "program": "dft", "known_error": "Its classing of a given order agreed with a second analysis for all 137 antiferromagnets in our tests, so it is as sure as the calculated order and structure."}, "notes": ["The values leave out spin–orbit coupling.", "The remaining notes are on the crystal's structure and ground state.", "r²SCAN can give a metal moments that are too large, or that the real one lacks, and can choose the wrong order."], "caution": "The crystal's structure or ground state is in some doubt; see the notes after the results.", "values": {"is_altermagnet": false, "largest_spin_moment_within_a_sphere_μB": 3.61}, "structure": {"cell": {"a": 3.875, "c": 15.562}, "sites": [["Fe", "1a", 0, 0, 0], ["Fe", "2g", 0, 0, 0.2525], ["Co", "1b", 0, 0, 0.5], ["Pt", "1c", 0.5, 0.5, 0], ["Pt", "1d", 0.5, 0.5, 0.5], ["Pt", "2h", 0.5, 0.5, 0.25], ["Pt", "4i", 0, 0.5, 0.1252], ["Pt", "4i", 0, 0.5, 0.375]], "relaxed_in": "r²SCAN", "starting_structure": "a calculated one from the Alexandria database"}, "ground_state": {"method": "r²SCAN", "program": "dft", "energy_above_hull_meV_per_atom": 0, "magnetic_order": "antiferromagnetic"}, "notes_on_the_results": {"notes": ["In the calculated order, spins are parallel out to 3.85 Å, and opposed in half of the Co–Co pairs at 3.87 Å and in half of the Fe1–Fe1 pairs at 3.87 Å. An element's sites are numbered as they come in the structure. The real crystal's pattern can be another.", "It isn't an altermagnet, since a translation takes one spin's atoms to the other's, which makes the two spins' bands the same at every k-point. None of the orders that were searched is one.", "The remaining notes are on the crystal's structure and ground state.", "In its magnetic order, a distortion strains the crystal by up to 0.5% and shifts atoms by up to 0.01 Å, which is averaged out in the structure that is given."]}}